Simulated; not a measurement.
{"formula": "InF3", "space_group": "R-3c", "property": "point defect", "of": {"defect": "Mg on In's site"}, "method": {"name": "HSE06 supercell at one k-point, with the atoms held where r²SCAN left them after a search in PBEsol, and corrected for its size", "program": "VASP 6.6.1, with our DFT code for the band gap and the permittivities, and pydefect 0.10.1 for the correction", "known_error": "Only two deep acceptors' levels were checked, which were 0.06 and 0.13 eV deeper than measured; it binds localised holes less deeply than our study in r²SCAN, by up to 2 eV in the widest gaps."}, "notes": ["Charges from +3 to −1 were calculated, in a supercell of 64 atoms whose images lie 10.6 Å apart. There, at one mean-value k-point, away from Γ, VASP relaxed 18 defect structures with PBEsol, and then, with r²SCAN, the best at each charge that the defect held. A relaxation stops, often at its first step in the second functional, once it is predicted to gain under 4 meV more in the first or 8 meV in the second, and that gain is counted. One that runs out of steps may have up to 50 meV left. The size correction (after Kumagai and Oba) uses a static permittivity of 5.8 to 6.5 by axis.", "Only the nearest neighbours are listed, so longer bonds may be left out.", "The remaining notes are on the crystal's structure and ground state.", "The gap of a halide in r²SCAN is typically 25 to 35% too narrow, by our tests."], "caution": "Some of these results are doubtful; see the notes after them.", "values": {"host_band_gap_eV": 6.45, "stable_charges": [0, -1], "further_charges_may_be_stable": true, "transition_levels": [{"charges": "0/-1", "above_valence_band_eV": 1.16, "below_conduction_band_eV": 5.29}]}, "structure": {"cell": {"a": 5.294, "c": 14.604}, "sites": [["In", "6b", 0, 0, 0], ["F", "18e", 0.3667, 0, 0.25]], "relaxed_in": "r²SCAN", "starting_structure": "a measured one from the Crystallography Open Database"}, "ground_state": {"method": "r²SCAN", "program": "our DFT code", "energy_above_hull_meV_per_atom": 0, "magnetic_order": "none"}, "notes_on_the_results": {"notes": ["VASP then ran HSE06 on two of the defect's structures and on the perfect cell, with the atoms held. Those are the states that were stable in r²SCAN or might become so, and the hybrid hasn't tested any other charge. The valence-band top is the perfect cell's highest level, moved by r²SCAN's step from its k-point to the true top, and the gap of 6.5 eV is HSE06's by our DFT code.", "As the Fermi level rises through the gap, the defect's charge goes from 0 to −1. (0/−1) lies 1.16 eV above the valence-band top and 5.29 eV below the conduction-band bottom. No positive state was found to be stable in the gap (but no starting structure put a second hole into the first one's distortion).", "Counting from the valence-band top, the study from r²SCAN's energies, in the same gap, has (0/−1) at 2.98 eV. That study's energy at a charge of 0 isn't plain r²SCAN's, whose self-interaction tends to spread a carrier. The trapped hole's energy is taken from its orbital, as calculated in the same structure without that carrier.", "At a charge of −1, it has 6 F at 1.98 Å, where In had 6 F at 2.08 Å. At a charge of 0, with one unpaired electron and 81% of the atoms' spin on one F, it has 6 F at 1.89 to 2.24 Å, where In had 6 F at 2.08 Å.", "With self-interaction taken out, the study in r²SCAN traps a hole 2.98 eV from the valence-band top, at a charge of 0. Methods can differ by half an eV or more on such a carrier, even on one structure.", "HSE06 often makes so wide a gap too narrow, by a few tenths of an eV or, in the widest, by over 2 eV, so levels may lie further from one edge or both than is given, and one just inside the true gap may be missed."]}, "run_times": {"this_property": ["Our DFT code, r²SCAN single point (8 atoms, 108 k-points): 9 s on 4 vCPUs (Intel Xeon Platinum 8375C).", "Our DFT code, HSE06 single point with band energies (8 atoms, 50 k-points, bands at 2 k-points): 12 s on 16 vCPUs (AMD EPYC).", "Our DFT code, r²SCAN single point with band energies (8 atoms, 196 k-points, bands at 4 k-points): 7 s on 4 vCPUs (AMD EPYC).", "Our DFT code, r²SCAN DFPT Γ-point phonons, permittivity and Born charges with their ground state (8 atoms, 108 k-points, further k-points of its own for the field's response): 16 s on 16 vCPUs (AMD EPYC).", "pydefect, finite-size charge corrections, 27 runs: 2 to 3 s each on 4 vCPUs, summing to 70 s.", "Its runs, timed or not, include those on the perfect crystal, and the semilocal search for the defect's structures."]}}